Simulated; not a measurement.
{"formula": "Y2PdZn", "space_group": "P4/mmm", "property": "relaxed structure and formation energy", "method": {"name": "r²SCAN", "program": "dft", "known_error": "On alloys and other crystals with few anions or none in our tests, it missed measured formation enthalpies by 0.05 eV per atom and volumes by 1.5% on average. Its competing phases and elements may have used any of our builds. Put on one zero, their energies agreed within 0.13 meV per atom in nine of ten, but about one magnetic run in fifty ended in another state."}, "notes": ["A learned potential took the relaxation's first steps, and DFT finished it. No distortion of lower symmetry was looked for, except any that an order of spins or orbitals brings, so the crystal may be unstable against one.", "The hull is built from a list of measured and predicted phases of these elements, in the same method. Most of those were relaxed by a learned potential and then loosely by DFT, which in a few left the potential's cell as it was.", "In our tests the cohesive energies of 22 transition metals missed by 0.4 eV per atom on average, and a compound carries its elements' errors in proportion.", "The states at the Fermi level are averaged over about 0.1 eV.", "The formation energy is relative to hcp Y (ferromagnetic in r²SCAN, unlike the real metal; the moments lower that metal by about 40 meV per Y atom), fcc Pd (ferromagnetic in r²SCAN, unlike the real metal; the moments lower that metal by about 10 meV per Pd atom) and hcp Zn."], "caution": "Some of these results are doubtful; see the notes after them.", "structure": {"cell": {"a": 3.54, "c": 7.015}, "sites": [["Y", "2g", 0, 0, 0.2446], ["Pd", "1c", 0.5, 0.5, 0], ["Zn", "1d", 0.5, 0.5, 0.5]], "relaxed_in": "r²SCAN", "before_relaxation": {"source": "a calculated one from the Alexandria database", "space_group": "P4/mmm", "cell": {"a": 3.563, "c": 7.021}, "sites": [["Y", "2g", 0, 0, 0.2465], ["Pd", "1c", 0.5, 0.5, 0], ["Zn", "1d", 0.5, 0.5, 0.5]]}}, "values": {"formation_energy_eV_per_atom": -0.643, "energy_above_hull_meV_per_atom": 11, "cohesive_energy_eV_per_atom": 4.1, "band_gap_eV": 0.0, "states_at_fermi_level_per_eV_per_atom": 0.55, "unenhanced_sommerfeld_coefficient_mJ_per_K2_per_mol_of_atoms": 1.3, "density_g_per_cm3": 6.6, "volume_Å3_per_atom": 21.98, "magnetic_order": "none", "dimensions_of_bonding": 3, "is_polar": false, "nearest_neighbours_Å": {"Y–Pd": 3.03, "Y–Zn": 3.08}, "neighbours": {"Y": "4 Pd at 3.03 Å, 4 Zn at 3.08 Å and 6 Y (1 at 3.43, 4 at 3.54 and 1 at 3.58 Å)", "Pd": "8 Y at 3.03 Å, 2 Zn at 3.51 Å and 4 Pd at 3.54 Å", "Zn": "8 Y at 3.08 Å and 2 Pd at 3.51 Å"}, "shortest_distances_of_other_pairs_Å": {"Zn–Zn": 3.54}, "lowest_mixture_of_other_formulas": [{"formula": "YPd", "space_group": "Cmcm", "share_of_atoms": 0.5, "formation_energy_eV_per_atom": -0.921, "structure_is_from": "the Materials Project"}, {"formula": "YZn", "space_group": "Pm-3m", "share_of_atoms": 0.5, "formation_energy_eV_per_atom": -0.386}], "energy_above_that_mixture_meV_per_atom": 11}, "notes_on_the_results": {"notes": ["Learned potentials relaxed some other structures of this formula and put them higher, and DFT didn't calculate them, so one may still be lower. The nearest is in space group Fm-3m, and is estimated to lie about 15 meV per atom higher.", "The relaxed crystal is itself among the listed phases, one from Alexandria.", "No lower state came from starting with parallel or opposed spins."]}, "run_times": {"relaxation_and_ground_state": ["The learned potential PET-MAD, first guess at the structure, which DFT may not use (4 atoms): 10 s on 4 vCPUs (Intel Xeon).", "r²SCAN single point, 12 runs: from 5 s (4 atoms, 384 k-points, light settings) to 17 s (8 atoms, 196 k-points, spin-polarised, light settings) on 4 vCPUs (AMD EPYC), summing to 2.0 min.", "r²SCAN relaxation (4 atoms, 432 k-points, 5 steps): 9 s on 4 vCPUs (AMD EPYC).", "r²SCAN relaxation (4 atoms, 2,366 k-points, 4 steps): 10 s on 16 vCPUs (AMD EPYC).", "r²SCAN single point with band energies (4 atoms, 486 k-points, bands at 242 k-points): 9 s on 4 vCPUs (AMD EPYC).", "Together these used 12 vCPU-minutes."]}}